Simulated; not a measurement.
{"formula": "Ca2Ir3PtGa4", "space_group": "P-4m2", "property": "Bader charges", "method": {"name": "r²SCAN, with Bader's analysis of the density", "program": "our DFT code", "known_error": "In our tests on over 100 crystals, our DFT code's and VASP's mean charges of an element differed by 0.01 e in the median, and by about 0.3 e at most, in perchlorates, where our DFT code's match a calculation with all the electrons."}, "notes": ["Sites are numbered by element in the order of the structure's list, and are given only where an element's atoms differ by 0.05 e or more.", "A Bader charge is not an oxidation state: in a salt it's usually smaller, and in an alloy it also counts how the atoms share the space.", "Our own script averages the atoms' charges, and gives any maximum of the density on a bond between two like atoms of a non-metal or metalloid to those atoms.", "Electrons between the atoms, as in an electride, count as an atom's unless the density has a maximum there.", "The values leave out spin–orbit coupling."], "values": {"mean_charges_e": {"Ca": 1.46, "Ir": -1.31, "Pt": -0.97, "Ga": 0.5}, "charges_of_unlike_sites_e": {"Ir1": -0.94, "Ir2": -1.5, "Ga1": 0.52, "Ga2": 0.53, "Ga3": 0.47}, "mean_basin_volumes_Å3": {"Ca": 13.3, "Ir": 25.6, "Pt": 22.7, "Ga": 14.0}}, "structure": {"cell": {"a": 4.201, "c": 10.316}, "sites": [["Ca", "2g", 0, 0.5, 0.2467], ["Ir", "1a", 0, 0, 0], ["Ir", "2g", 0, 0.5, 0.6313], ["Pt", "1b", 0.5, 0.5, 0], ["Ga", "1c", 0.5, 0.5, 0.5], ["Ga", "1d", 0, 0, 0.5], ["Ga", "2g", 0, 0.5, 0.869]], "relaxed_in": "r²SCAN", "starting_structure": "a calculated one from the Alexandria database"}, "ground_state": {"method": "r²SCAN", "program": "our DFT code", "energy_above_hull_meV_per_atom": 3, "magnetic_order": "none"}, "run_times": {"this_property": ["Our DFT code, r²SCAN single point with Bader charges (10 atoms, 486 k-points): 45 s on 4 vCPUs (AMD EPYC)."]}}